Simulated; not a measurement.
{"formula": "CoSbAsO6", "space_group": "P-31c", "property": "dielectric response", "method": {"name": "r²SCAN+U (U = 2.3 eV on Co) finite displacements for the vibrations and the Born charges, by forces and Berry phases, and HSE06 perturbation theory for the electronic permittivity, at 0 K, in its magnetic order", "program": "dft", "known_error": "In our tests of this method on magnetic insulators in which HSE06 gave a value, most of them with a U, the electronic permittivity was typically 5% from the measured one (12 crystals, whose mean errors reached 10%), and the static one typically 7% (15, many measured at room temperature, whose mean errors reached 21%)."}, "notes": ["Perturbation theory here doesn't take r²SCAN with spin, so the electronic permittivity is HSE06's, on the same structure.", "The indices and the reflectance, at normal incidence, hold well below the gap and above the vibrations, and the polarisability is by Clausius and Mossotti's relation. A single permittivity is a mean over directions, and the single index and the reflectance follow from the mean electronic permittivity. The principal indices are listed lowest first, and the birefringence is their spread.", "Tensors have x along a and y in the plane of a and b, and a Born tensor is that of the atom at its site's listed position, with a row for each direction of the field.", "The listed frequencies are harmonic, at Γ and transverse, with each degenerate set given once. Stability away from Γ wasn't calculated.", "The values leave out spin–orbit coupling.", "The remaining notes are on the crystal's structure and ground state.", "In our tests on oxides, the gap in r²SCAN with a U missed measured ones by 0.5 eV on average, and was about as often too wide as too narrow.", "r²SCAN+U can choose the wrong magnetic order, or give one to a crystal that really has none."], "values": {"static_permittivity": 10.6, "electronic_permittivity": 3.85, "ionic_permittivity": 6.74, "refractive_index": 1.96, "principal_refractive_indices": [1.856, 2.012, 2.012], "birefringence": 0.156, "reflectance_below_the_gap": 0.105, "electronic_polarisability_Å3_per_formula_unit": 11.3, "static_permittivity_tensor": [[10.9, 0, 0], [0, 10.9, 0], [0, 0, 10.0]], "electronic_permittivity_tensor": [[4.05, 0, 0], [0, 4.05, 0], [0, 0, 3.44]], "born_charges_e": [{"site": "Co", "mean": 2.52, "tensor": [[2.37, 0.03, 0], [-0.03, 2.37, 0], [0, 0, 2.82]]}, {"site": "Sb", "mean": 4.51, "tensor": [[5.07, 0, 0], [0, 5.07, 0], [0, 0, 3.39]]}, {"site": "As", "mean": 4.45, "tensor": [[5.01, 0, 0], [0, 5.01, 0], [0, 0, 3.34]]}, {"site": "O", "mean": -1.91, "tensor": [[-2.15, -0.29, 0.13], [-0.26, -2.0, -0.45], [0.21, -0.52, -1.59]]}], "infrared_active_frequencies_cm-1": [162, 165, 169, 193, 250, 322, 341, 384, 515, 538, 567, 599, 638, 708], "permittivity_that_each_adds": [0.41, 1.16, 0.01, 0.55, 0.16, 0.0, 1.62, 0.53, 0.1, 1.54, 0.54, 0.02, 0.07, 0.02], "other_optical_frequencies_cm-1": [82, 128, 171, 207, 297, 354, 360, 393, 396, 426, 506, 555, 576, 600, 670, 675, 691, 691, 692, 730], "highest_polar_longitudinal_frequency_cm-1": 745}, "structure": {"cell": {"a": 5, "c": 8.946}, "sites": [["Co", "2b", 0, 0, 0], ["Sb", "2c", "1/3", "2/3", 0.25], ["As", "2d", "2/3", "1/3", 0.25], ["O", "12i", 0.0215, 0.3685, 0.6346]], "relaxed_in": "r²SCAN+U (U = 2.3 eV on Co)", "starting_structure": "a calculated one from the Alexandria database"}, "ground_state": {"method": "r²SCAN+U", "program": "dft", "energy_above_hull_meV_per_atom": 55, "magnetic_order": "antiferromagnetic"}, "notes_on_the_results": {"notes": ["Of the 6.74 that the ions add to the mean permittivity, 1.62 comes from the vibration at 341 cm⁻¹ (kinetic energy 68% O and 30% Sb), 1.54 from that at 538 cm⁻¹ (86% O and 10% As) and 1.16 from that at 165 cm⁻¹ (71% Co and 20% Sb). The lowest vibration that adds 0.1 or more is at 162 cm⁻¹ (41% As, 32% Sb and 18% O), and adds 0.41. The polar vibrations' mean frequency, weighted by what each adds and taken over inverse squares, is 258 cm⁻¹.", "The lowest optical vibration's kinetic energy is 45% Sb, 30% O and 26% As, and the highest one's 76% O, 14% As and 10% Sb.", "The structure's symmetry forbids piezoelectricity.", "For comparison, the crystal was relaxed again and calculated wholly in PBEsol, with a U of 3.32 eV on Co. Its volume there is 0.2% smaller. Its gap on the k-mesh is then 1.97 eV. That gives a mean electronic permittivity of 4.60 and a static one of 11.9, with the lowest vibration at 80 cm⁻¹. That relaxation, and any run in PBEsol with phonons or Berry phases, count in this record's times, but not in its values."]}, "run_times": {"this_property": ["r²SCAN+U finite-difference Γ-point phonons with their ground state (18 atoms, 75 k-points, spin-polarised): 6.7 min on 16 vCPUs (Intel Xeon).", "r²SCAN+U single point with Berry-phase polarisation, 10 runs (18 atoms, 144 k-points, spin-polarised): 12 to 55 s each on 16 vCPUs, summing to 6.2 min.", "HSE06 single point (18 atoms, 32 k-points, spin-polarised): 87 s on 16 vCPUs (Intel Xeon).", "HSE06 DFPT permittivity and Born charges with their ground state (18 atoms, 32 k-points, further k-points of its own for the field's response, spin-polarised): 7.7 min on 32 vCPUs (Intel Xeon).", "PBEsol+U single point, 4 runs (18 atoms, spin-polarised): from 13 s (48 k-points, light settings) to 32 s (75 k-points) on 4 vCPUs (Intel Xeon), summing to 74 s.", "PBEsol+U single point (18 atoms, 320 k-points, spin-polarised): 10 s on 16 vCPUs (AMD EPYC).", "PBEsol+U search for the lowest filling of the orbitals, 2 runs (18 atoms, 18 k-points, spin-polarised, light settings): 9 to 37 s each on 4 vCPUs (Intel Xeon).", "PBEsol+U relaxation (18 atoms, 75 k-points, spin-polarised, 7 steps): 8 s on 16 vCPUs (AMD EPYC).", "PBEsol+U single point with band energies, 2 runs (18 atoms, 320 k-points, spin-polarised): 20 s (bands at 72 k-points) and 23 s (bands at 14 k-points) on 16 vCPUs (Intel Xeon).", "PBEsol+U DFPT Γ-point phonons, permittivity and Born charges with their ground state (18 atoms, 75 k-points, further k-points of its own for the field's response, spin-polarised): 1.7 min on 16 vCPUs (Intel Xeon).", "Together these used 8.8 vCPU-hours."]}}